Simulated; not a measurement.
{"formula": "CoNi8Ir2", "space_group": "C2/m", "property": "orbital make-up of the electronic states", "method": {"name": "r²SCAN, with Löwdin's projections of the states", "program": "our DFT code", "known_error": "In our tests on 61 crystals, our DFT code and VASP agreed within 0.05 eV on a centre and 1 point on a share nine times in ten, but another choice of orbitals often changes a share by 10 to 60% of itself, and typically moves a centre by 0.1 eV, or by 0.3 for an early metal's d and 0.7 for a metal's p."}, "notes": ["Our DFT code projects the states on free atoms' orbitals, made orthogonal by Löwdin's method, and our own script averages over energy, so counts and shares are approximate.", "A shell's centre is the mean energy of the middle 80% of its filled states, over all its element's atoms, and its marks are the means around their 10% and 90% points. Its count includes its share of the bonds, so a formally empty shell has one too.", "Energies are from the Fermi level, and states are counted down to −12 eV. A shell may have gaps between its marks, so its centre is a mean and needn't be a level. Weight in a distant band can pull a mark far out, and the centre too.", "Densities of states are of both spins, and are converged to about 5%, except beside narrow peaks and in dips. Those at the Fermi level are averaged over about 0.1 eV, so beside a steep edge they take in its tail.", "The rest of the states lies in shells that aren't named, such as most elements' outer s, or in no orbital, as between the atoms. Most metals' empty p shells aren't projected on, so their neighbours' counts and shares take in part of that weight.", "These states are calculated without spin–orbit coupling, which would split Ir 5d.", "The remaining notes are on the crystal's structure and ground state.", "r²SCAN puts the magnetic metals Cr, Fe and Co too low in energy beside many of their compounds, so one that has been made can seem unstable, most of all where that element is among its competing phases.", "r²SCAN can give a metal moments that are too large, or that the real one lacks, and can choose the wrong order."], "values": {"filled_shells": {"Co 3d": {"electrons_per_atom": 7.7, "centre_eV": -2.93, "lower_mark_eV": -4.8, "upper_mark_eV": -0.7}, "Ni 3d": {"electrons_per_atom": 8.8, "centre_eV": -2.34, "lower_mark_eV": -4.5, "upper_mark_eV": -0.8}, "Ir 5d": {"electrons_per_atom": 8.0, "centre_eV": -3.7, "lower_mark_eV": -6.0, "upper_mark_eV": -0.7}}, "states_at_the_fermi_level_per_eV_per_atom": 1.01, "mean_states_per_eV_per_atom_in_ranges_from_the_fermi_level": {"−1.5 to 0 eV": 1.57, "−0.3 to 0 eV": 0.98, "0 to 0.3 eV": 1.07, "0 to 1.5 eV": 0.78}, "shares_at_the_fermi_level_percent": {"Ni 3d": 68, "Ir 5d": 14, "Co 3d": 11, "the rest": 7}, "states_at_the_fermi_level_per_eV_per_atom_of_its_element": {"Co 3d": 1.18, "Ni 3d": 0.94, "Ir 5d": 0.79}}, "structure": {"cell": {"a": 12.852, "b": 3.561, "c": 5.675, "beta": 105.82}, "sites": [["Co", "2a", 0, 0, 0], ["Ni", "4i", 0.0864, 0, 0.4469], ["Ni", "4i", 0.1793, 0, 0.915], ["Ni", "4i", 0.3696, 0, 0.8233], ["Ni", "4i", 0.455, 0, 0.2709], ["Ir", "4i", 0.2755, 0, 0.3594]], "relaxed_in": "r²SCAN", "starting_structure": "a calculated one from the Alexandria database"}, "ground_state": {"method": "r²SCAN", "program": "our DFT code", "energy_above_hull_meV_per_atom": 27, "magnetic_order": "ferromagnetic"}, "notes_on_the_results": {"notes": ["Within 1.5 eV of the Fermi level the density of states, per eV and atom and averaged over about 0.1 eV, is highest (2.55) at −1.45 eV. Within 1.5 eV of the Fermi level it is lowest (0.31) at the upper end of that range."]}, "run_times": {"this_property": ["Our DFT code, r²SCAN single point with density of states (11 atoms, 700 k-points, 4,332-point k-mesh for the density of states, spin-polarised): 3.0 min on 16 vCPUs (AMD EPYC)."]}}